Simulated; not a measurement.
{"formula": "HfZr3O8", "space_group": "P1", "property": "barrier to an ion's migration", "of": {"ion": "O", "charge": -2, "mechanism": "vacancy", "path": "the easiest"}, "method": {"name": "HSE06 in a supercell, on paths from nudged elastic bands in the learned potential PET-MAD", "program": "The DFT code, with UPET 0.3.1 and ASE 3.30 for the paths", "known_error": "In our tests on 21 barriers of charged defects in insulators, nearly all of them vacancies, HSE06 missed the measured one by 0.16 eV on average and was too low in 17, where r²SCAN missed by 0.13 eV."}, "notes": ["The barrier is the least energy, above the lowest form of one isolated vacancy, at which the hops that were found join into an endless path. The energy to make the vacancy, its binding to other defects, and zero-point motion are left out.", "The supercell has 48 atoms and repeats every 8.9 Å, with the crystal's lattice held. The vacancy is made by removing O²⁻, against a uniform background charge, so no polaron goes with it. The lattice is r²SCAN's, and HSE06's own could give another barrier. The potential has no notion of charge, so its own energies may be those of another charge.", "The potential's own values come from structures that the learned potential PET-MAD relaxed and DFT didn't. The potential was trained on r²SCAN, and has no notion of charge.", "HSE06 samples the supercell's whole zone with one special k-point.", "An element's sites are numbered in the order in which the structure lists them.", "Fixed settings of the search for hops, unless a run says otherwise: BFGS relaxes the defect's forms to 0.015 eV/Å or for 150 steps, whichever comes first. A band starts with 5 to 9 images between its ends, and has springs of 1 eV/Å² and the improved tangent. FIRE moves it to 0.3 eV/Å or for 25 steps, and then, with its top image climbing and looser limits for the others, to 0.04 eV/Å or for 80 steps. A band that passes a resting place is split there. A top image that hasn't settled is then moved on its own, by BFGS. A hop is given up if its ends relax to other places, if over 0.12 eV/Å is left on its top image, or if an atom jumps over 2.2 Å between images. In a larger cell BFGS relaxes each form and saddle to 0.01 eV/Å or for 110 steps, with a saddle kept from moving along its band. Any band still running 120 minutes into the search is stopped, and so is any relaxation at 180 minutes.", "Fixed settings of DFT's correction of a hop: it takes up to 10 quasi-Newton steps, which start from the potential's force constants and move no atom over 0.2 Å. They end once the next is predicted to change the energy by under 0.02 eV, or 0.06 after the last that is allowed, and that change is added. A saddle whose first forces reach 0.15 eV/Å (rms) is also tested by a step off it, if any step is left. HSE06 takes its own such steps after the semilocal functional's, from that one's geometry and force constants wherever it has settled the cell.", "The values leave out spin–orbit coupling.", "The remaining notes are on the crystal's structure and ground state.", "The gap in r²SCAN is typically 20 to 30% too narrow, by our tests."], "caution": "Some of these results are doubtful; see the notes after them.", "values": {"barrier_eV": 0.59, "path_crosses_the_crystal": "along b", "hops_calculated_in_DFT": [{"between": "O1 and O2", "length_Å": 2.81, "direction": "along [021]", "saddle_above_the_lowest_form_eV": 0.58}, {"between": "O1 and O2", "length_Å": 2.84, "direction": "along [0 2 −1]", "saddle_above_the_lowest_form_eV": 0.59}, {"between": "O3 and O4", "length_Å": 2.82, "direction": "along [0 2 −1]", "saddle_above_the_lowest_form_eV": 0.64}, {"between": "O3 and O4", "length_Å": 2.83, "direction": "along [021]", "saddle_above_the_lowest_form_eV": 0.67}, {"between": "O1 and O3", "length_Å": 2.72, "direction": "in the ac plane", "saddle_above_the_lowest_form_eV": 0.69}, {"between": "O2 and O4", "length_Å": 2.73, "saddle_above_the_lowest_form_eV": 0.72}, {"between": "O2 and O4", "length_Å": 2.73, "saddle_above_the_lowest_form_eV": 0.73}, {"between": "O1 and O3", "length_Å": 2.73, "direction": "in the ac plane", "saddle_above_the_lowest_form_eV": 0.76}], "energy_above_the_lowest_form_eV": {"O1": 0.0, "O3": 0.01, "O2": 0.03, "O4": 0.04, "O8": 0.23, "O7": 0.23, "O6": 0.28, "O5": 0.35}, "neighbours_of_the_moving_ion": {"at_the_limiting_saddle": "2 Zr at 2.01 Å and 2 Hf at 2.78 to 3.11 Å", "nearest_other_atom_there": "O at 2.57 Å", "nearest_Zr_there_had_they_not_moved": "1.86 to 1.99 Å", "nearest_Zr_when_it_is_on_its_lattice_site": "2 at 2.04 to 2.17 Å"}, "by_the_learned_potential_alone": {"barrier_without_size_correction_eV": 0.75, "energies_along_the_limiting_hop_without_size_correction_eV": [0.0, 0.46, 0.75, 0.59, 0.4, 0.12, 0.01], "limiting_hop_bows_by_Å": 0.3}}, "structure": {"cell": {"a": 5.062, "b": 5.088, "c": 5.276, "alpha": 89.92, "beta": 89.98, "gamma": 89.85}, "sites": [["Hf", "1a", 0, 0, 0], ["Zr", "1a", 0.0015, 0.4996, 0.5627], ["Zr", "1a", 0.534, 0.9992, 0.501], ["Zr", "1a", 0.5339, 0.4999, 0.0624], ["O", "1a", 0.1996, 0.8585, 0.6688], ["O", "1a", 0.2, 0.3551, 0.8999], ["O", "1a", 0.3337, 0.8597, 0.1672], ["O", "1a", 0.3392, 0.361, 0.4006], ["O", "1a", 0.732, 0.7508, 0.8025], ["O", "1a", 0.7329, 0.2495, 0.7626], ["O", "1a", 0.8059, 0.7519, 0.3005], ["O", "1a", 0.807, 0.2502, 0.261]], "relaxed_in": "r²SCAN", "starting_structure": "an ordered model of a disordered alloy, made by putting other elements into a structure from the Materials Project or the Crystallography Open Database and relaxing it with the learned potential PET-OMat"}, "ground_state": {"method": "r²SCAN", "program": "dft", "energy_above_hull_meV_per_atom": 18, "magnetic_order": "none"}, "notes_on_the_results": {"notes": ["As the potential relaxes it in this supercell, without DFT, the vacancy is lowest at O1. It is 0.01 eV higher at O2, 0.04 eV higher at O3, 0.11 eV higher at O4 and 0.28 eV higher at O8.", "The barrier isn't corrected for the strain between the defect and its periodic copies, which is often worth 0.1 eV. The potential's correction, from a cell of 288 atoms (14.7 Å), wasn't applied, since its energies, on structures that it relaxed and DFT didn't, shift there against each other by up to 0.20 eV, which is more than strain would explain, so the cell's size may matter more than usual. By a sum over point charges, the charge's interaction with its copies makes the barrier too high by about 0.7 eV divided by the static permittivity, which wasn't calculated.", "For comparison, r²SCAN by the DFT code puts the limiting saddle 0.59 eV above the same form of the vacancy, in the same supercell, where HSE06 has 0.59.", "On the vacancy as r²SCAN had relaxed it, HSE06 found forces of 0.12 eV/Å (rms), and took 1 step, which moved atoms by up to 0.06 Å. On the saddle as r²SCAN had relaxed it, HSE06 found forces of 0.11 eV/Å (rms), and took 1 step, which moved atoms by up to 0.04 Å.", "In the supercell the potential has 0.75 eV for the saddle that limits its own easiest path, and on the same structures, with no atom moved, a second potential, PET-OMat, has 0.74 eV.", "The search follows a limited number of forms and hops, and can miss a lower path. Of 60 candidate hops, 30 were followed to a saddle."]}, "run_times": {"this_property": ["HSE06 single point, 32 runs: from 12 s (12 atoms, 3×3×3 k-mesh) to 32 s (47 atoms, 1 k-point, charged cell) on 16 vCPUs, summing to 9.7 min.", "r²SCAN single point, 34 runs: from 4 s (12 atoms, 3×3×3 k-mesh) to 15 s (47 atoms, 1 k-point, charged cell) on 4 vCPUs (AMD EPYC), summing to 6.5 min.", "The learned potential PET-MAD, relaxations and nudged elastic bands for a vacancy's hops (47 atoms, at least 30 paths, minima and saddles relaxed again with 287 atoms): 38 min on 16 vCPUs (AMD EPYC).", "The learned potential PET-MAD, finite-difference Hessian to precondition DFT's steps, 16 runs (47 atoms): 31 to 52 s each on 4 vCPUs, summing to 11 min.", "Together these used 14 vCPU-hours."]}}